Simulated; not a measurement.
{"formula": "V3OF11", "space_group": "P1", "property": "magnetic ground state among collinear orders", "method": {"name": "r²SCAN+U+rVV10 (U = 1 eV on V)", "program": "dft", "known_error": "On oxides and halides with a U in our tests, it told rightly whether a magnet has a net moment or is an antiferromagnet in 158 of 184, missed measured ordered moments by 0.3 μB on average, and gave an order to 10 of 11 that really have none. Its competing phases and elements may have used any of our builds. Put on one zero, their energies agreed within 0.13 meV per atom in nine of ten, but about one magnetic run in fifty ended in another state."}, "notes": ["The moments are spins alone, and a site's is that within a sphere whose radius is about 0.4 of its atom's shortest bond.", "A label such as V1 counts that element's sites, in the structure's order.", "In our tests on five chlorides and bromides, the gap in r²SCAN with a U was up to 1.5 eV too narrow. We have tested no fluoride, whose gap may be several eV too narrow.", "A U can give moments to a compound with one d electron that really has none, as it does the metal SrVO₃, and VO₂, whose ions really pair."], "caution": "Some of these results are doubtful; see the notes after them.", "values": {"magnetic_order": "ferrimagnetic", "kind_of_order_is_decided_in_this_method": true, "net_moment_μB_per_formula_unit": 0.0, "site_moments_μB": {"V1": 0.75, "V2": -0.75, "V4": -0.75, "V5": 0.75, "F1": -0.05, "F2": 0.05, "F8": 0.05, "F9": -0.05, "F11": -0.04, "F12": 0.04, "F20": 0.04, "F21": -0.04}, "list_of_orders": [{"order": "the ground state's order (spins opposed in all of the V1–V4 pairs at 3.65 Å, all of the V2–V5 pairs at 3.65 Å, all of the V1–V2 pairs at 5.20 Å, all of the V4–V5 pairs at 5.20 Å and all at 9.21 Å)", "energy_meV_per_magnetic_atom": -6.3}, {"order": "spins opposed in all of the V1–V4 pairs at 3.65 Å, all of the V2–V5 pairs at 3.65 Å, none of the V1–V2 pairs at 5.20 Å, none of the V4–V5 pairs at 5.20 Å and none at 9.21 Å", "energy_meV_per_magnetic_atom": -6.3}, {"order": "spins opposed in all of the V1–V4 pairs at 3.65 Å, all of the V2–V5 pairs at 3.65 Å, all of the V1–V2 pairs at 5.20 Å, all of the V4–V5 pairs at 5.20 Å and none at 9.21 Å", "energy_meV_per_magnetic_atom": -6.3}, {"order": "parallel spins", "energy_meV_per_magnetic_atom": 0}]}, "structure": {"cell": {"a": 4.977, "b": 5.356, "c": 13.917, "alpha": 81.57, "beta": 89.7, "gamma": 89.9}, "sites": [["V", "1a", 0, 0, 0], ["V", "1a", 0.0044, 0.6664, 0.6677], ["V", "1a", 0.4887, 0.7451, 0.3386], ["V", "1a", 0.5002, 0.5, -0.0001], ["V", "1a", 0.5047, 0.1664, 0.6675], ["V", "1a", 0.9994, 0.2665, 0.3271], ["O", "1a", 0.1314, 0.3624, 0.2258], ["O", "1a", 0.3343, 0.4882, 0.3735], ["F", "1a", 0.1235, 0.0226, 0.8828], ["F", "1a", 0.1301, 0.6885, 0.551], ["F", "1a", 0.1968, 0.3539, 0.7023], ["F", "1a", 0.1923, 0.6877, 0.0346], ["F", "1a", 0.1764, -0.0183, 0.3735], ["F", "1a", 0.3068, 0.1876, 0.0347], ["F", "1a", 0.3111, 0.854, 0.7024], ["F", "1a", 0.3798, 0.5225, 0.8828], ["F", "1a", 0.3825, 0.1859, 0.5508], ["F", "1a", 0.3551, 0.8513, 0.2251], ["F", "1a", 0.6249, 0.1436, 0.7849], ["F", "1a", 0.6208, 0.4784, 0.1172], ["F", "1a", 0.6189, 0.828, 0.4448], ["F", "1a", 0.6977, 0.4791, 0.6331], ["F", "1a", 0.6933, 0.8127, 0.966], ["F", "1a", 0.6983, 0.1312, 0.2931], ["F", "1a", 0.7914, 0.633, 0.2903], ["F", "1a", 0.8079, 0.313, 0.9655], ["F", "1a", 0.8123, 0.9793, 0.6325], ["F", "1a", 0.8809, 0.6456, 0.785], ["F", "1a", 0.8763, 0.9805, 0.1172], ["F", "1a", 0.8883, 0.3562, 0.4395]], "relaxed_in": "r²SCAN+U+rVV10 (U = 1 eV on V)", "starting_structure": "a calculated one from the Materials Project"}, "ground_state": {"method": "r²SCAN+U+rVV10", "program": "dft", "energy_above_hull_meV_per_atom": 29}, "notes_on_the_results": {"notes": ["By their coarse meshes of k-points, the list's energies can be several meV off.", "The crystal's relaxation moved far from the starting structure.", "Started from a learned potential's guess instead, DFT relaxes the crystal into another form, with space group P1 and 12.75 Å³ per atom, which is 15 meV per atom lower. That form is ferrimagnetic, with moments of up to 0.75 μB within atomic spheres.", "Another structure of this formula, one from the Materials Project in space group Pc, lies 27 meV per atom below the crystal.", "Its opposed V moments are equal, as in an antiferromagnet, and it counts as ferrimagnetic only because no symmetry relates their sites. Spins are opposed in all of the V1–V4 pairs at 3.66 Å and in all of the V2–V5 pairs at 3.66 Å. The pairs that F bridges at over 140° are V–F–V at 3.66 Å (142 to 143°), all opposed.", "This is the lowest state found from 43 collinear starts. The list's distances and energies, per magnetic atom, are from rougher runs with fewer k-points, on the structure relaxed from parallel spins. With the two compared states relaxed and with the full k-points, this state lies 6.9 meV per magnetic atom below parallel spins. The list leaves out further states, from −6.3 up. The atoms that count as magnetic here are 2/3 of the V.", "The electrons with a U may settle in several states, and this is the lowest that a search found in this cell."]}}